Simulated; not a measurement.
{"formula": "Y4Au3Sn", "space_group": "Pmm2", "property": "optical response and colour of a metal", "method": {"name": "r²SCAN", "program": "dft", "known_error": "In our tests on 21 metals, its reflectance near 633 nm missed the measured one by 4 percentage points in the median, but by 19 to 28 in copper, TiN and AuAl₂, and in an earlier test by 38 in VN."}, "notes": ["The spectrum is that of independent particles, without local fields or spin–orbit coupling. The free electrons' damping isn't calculated, but taken as 0.1 eV. The transitions between bands are smeared by 0.1 eV, and their lifetimes, which would smooth peaks and dips, are left out.", "A reflectance is a flat surface's at normal incidence, and the colour is that of its mirror reflection in daylight. They and ε are means over polarisations. The film is free-standing and has that mean ε, and the sunlight is AM1.5G. The sphere is far smaller than the wavelength, and a value for a range is a mean over photon energy.", "r²SCAN puts the filled d bands of Au too high, so any transitions from them begin too low, in a true metal by some tenths of an eV.", "The lowest plasmon is taken as the first energy at which ε₁ rises through zero with an ε₂ under 2, or under 5 if that zero is sharp. The strongest peak of energy loss can lie far higher. Over 8 eV ε₁ often grazes zero, so the plasmon can be many eV wide, and another zero could have counted. Its energy hasn't been tested against measurement."], "values": {"unscreened_plasma_energy_of_free_electrons_eV": 3.1, "least_unscreened_plasma_energy_over_polarisations_eV": 1.43, "polarisation_of_plasmon_and_onset": "along a", "lowest_plasmon_eV": 12.8, "interband_onset_eV": null, "reflectance_percent": {"450 nm": 42, "550 nm": 48, "633 nm": 52, "650 nm": 53}, "permittivity_at_633_nm": {"ε1": -3.0, "ε2": 12}, "interband_ε2": {"0.5 eV": 69, "0.75 eV": 38, "1 eV": 28, "1.25 eV": 24, "1.5 eV": 22, "2 eV": 12, "3 eV": 6.5, "5 eV": 8.1}, "plasmonic_quality_−ε1/ε2_at_633_nm": 0.25, "colour_CIELAB": {"L*": 76, "a*": -2, "b*": 7, "C*": 7}, "sunlight_absorbed_by_an_opaque_piece_percent": 44, "daylight_through_a_10_nm_film_percent": 36, "width_of_hyperbolic_range_eV": 0.0, "absorption_of_a_small_sphere_in_water_um2_per_um3": {"400 to 700 nm": 27, "700 to 1350 nm": 6.3}, "mean_interband_ε2_from_800_to_2500_nm": 32}, "structure": {"cell": {"a": 3.912, "b": 4.56, "c": 11.149}, "sites": [["Y", "1a", 0, 0, 0], ["Y", "1b", 0, 0.5, 0.296], ["Y", "1c", 0.5, 0, 0.5098], ["Y", "1d", 0.5, 0.5, 0.7764], ["Au", "1a", 0, 0, 0.7332], ["Au", "1b", 0, 0.5, 0.5614], ["Au", "1c", 0.5, 0, 0.2391], ["Sn", "1d", 0.5, 0.5, 0.0653]], "relaxed_in": "r²SCAN", "starting_structure": "a calculated one from the Alexandria database"}, "ground_state": {"method": "r²SCAN", "program": "dft", "energy_above_hull_meV_per_atom": 33, "magnetic_order": "none"}, "notes_on_the_results": {"notes": ["The free electrons' plasma energy is 3.10 eV (4.4 along a, 2.7 along b and 1.4 along c). The plasmon is given for light polarised along a, where the crystal conducts best. That polarisation's ε₁ first rises through zero at 3.29 eV, but with an ε₂ of 4.6 that is too damped to count as a plasmon. With such a loss a zero counts only if its width is under a fifth of its energy, and this one's width is 1.29 eV. The lowest zero that is sharp, or has little loss, is the plasmon at 12.80 eV.", "Up to 8 eV, the mean ε₂ of the transitions between bands has a local peak of 8.4 at 4.9 eV. For light polarised along a, the ε₂ of the transitions between bands is already over 1 at 0.3 eV, the lowest energy that is looked at, so no onset is given. A clear window, in which it stays under 1 just above the plasmon, is looked for only where the plasmon lies under 5 eV.", "At 633 nm, by axis, ε is −3.2 + 11i along a, 0.07 + 13i along b and −6.0 + 12i along c. Depending on the polarisation, it reflects 51% along a, 47% along b and 58% along c, a contrast of 11 points.", "Between 0.5 and 5 eV, a small sphere of it in water absorbs with its most prominent peak at 3.00 eV, where its cross-section for each volume is 39 μm² per μm³ and ε is −1.7 + 5.5i for the polarisation that absorbs most. By 5 eV that cross-section has risen further, to 54. The sphere's plasmon needs ε₁ near −3.5 and a small ε₂.", "From 0.72 eV to 1.47 eV, ε₁ is negative for one polarisation and positive for another, and that is the widest of several such stretches. But to count as hyperbolic it has to be larger in size than ε₂ in both, and no such range is 0.05 eV wide. Within that stretch it comes nearest at 0.88 eV, where ε is −34 + 35i along a, −5.7 + 28i along b and 11 + 32i along c."]}, "run_times": {"this_property": ["r²SCAN single point with independent-particle optics (8 atoms, 294 k-points, 147-point k-mesh for the optics, 135 bands, k·p interpolation between the k-points): 85 s on 4 vCPUs (AMD EPYC)."]}}